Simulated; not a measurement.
{"formula": "LiRaB3S6", "space_group": "Cc", "property": "electric field gradients and quadrupole couplings", "method": {"name": "r²SCAN", "program": "dft", "known_error": "In our tests on 74 crystals, 83 quadrupole couplings of various elements lay typically 10% from the measured ones, and within 25% four times in five, though small ones can be far off."}, "notes": ["The gradients are for atoms at rest. Vzz is the tensor's principal value of largest size. A coupling is the size of eQVzz/h, for the isotope's tabulated quadrupole moment Q (Stone, IAEA, INDC(NDS)-0833, 2021). A site's number counts its element's sites in the structure's order.", "We haven't compared a gradient at Ra with measurement, so the known error doesn't cover it.", "The values leave out spin–orbit coupling.", "The remaining notes are on the crystal's structure and ground state.", "Nearly all the compounds of Ra from which the hull is built are copies of like elements' compounds, so a missing competing phase is likelier than usual.", "The gap in r²SCAN is typically 20 to 30% too narrow, by our tests."], "caution": "Some of these results are doubtful; see the notes after them.", "structure": {"cell": {"a": 15.333, "b": 8.961, "c": 8.469, "beta": 117.97}, "sites": [["Li", "4a", 0, 0.0974, 0], ["Ra", "4a", 0.1557, 0.3789, 0.4539], ["B", "4a", 0.1956, 0.043, 0.8788], ["B", "4a", 0.3285, 0.3116, 0.9084], ["B", "4a", 0.4136, 0.0032, 0.4752], ["S", "4a", 0.0157, 0.3772, 0.0198], ["S", "4a", 0.08, 0.0324, 0.3394], ["S", "4a", 0.2071, 0.2459, 0.8705], ["S", "4a", 0.294, 0.0885, 0.4152], ["S", "4a", 0.3303, 0.5028, 0.8549], ["S", "4a", 0.4389, 0.1965, 0.9873]], "relaxed_in": "r²SCAN", "starting_structure": "a guess, made by putting other elements into another crystal's structure, with its cell estimated from like compounds, by learned potentials and a fit to DFT's volumes"}, "values": {"sites": {"Li": {"Vzz_1e21_V_per_m2": 0.043, "asymmetry": 0.61, "isotope": "7Li", "quadrupole_coupling_size_MHz": 0.042, "highest_NQR_line_MHz": 0.022}, "Ra": {"Vzz_1e21_V_per_m2": 9.03, "asymmetry": 1.0}, "B1": {"Vzz_1e21_V_per_m2": 2.53, "asymmetry": 0.38, "Vzz_axis": "at 89° to its shortest bond (to S)", "isotope": "11B", "quadrupole_coupling_size_MHz": 2.48, "highest_NQR_line_MHz": 1.27}, "B2": {"Vzz_1e21_V_per_m2": 2.38, "asymmetry": 0.37, "Vzz_axis": "at 88° to its shortest bond (to S)", "isotope": "11B", "quadrupole_coupling_size_MHz": 2.34, "highest_NQR_line_MHz": 1.2}, "B3": {"Vzz_1e21_V_per_m2": 2.4, "asymmetry": 0.29, "Vzz_axis": "at 89° to its shortest bond (to S)", "isotope": "11B", "quadrupole_coupling_size_MHz": 2.36, "highest_NQR_line_MHz": 1.2}, "S1": {"Vzz_1e21_V_per_m2": 9.11, "asymmetry": 0.86, "isotope": "33S", "quadrupole_coupling_size_MHz": 15.3, "highest_NQR_line_MHz": 8.53}, "S2": {"Vzz_1e21_V_per_m2": -9.63, "asymmetry": 0.84, "isotope": "33S", "quadrupole_coupling_size_MHz": 16.2, "highest_NQR_line_MHz": 8.98}, "S3": {"Vzz_1e21_V_per_m2": 9.23, "asymmetry": 0.31, "isotope": "33S", "quadrupole_coupling_size_MHz": 15.5, "highest_NQR_line_MHz": 7.87}, "S4": {"Vzz_1e21_V_per_m2": 9.78, "asymmetry": 0.3, "isotope": "33S", "quadrupole_coupling_size_MHz": 16.4, "highest_NQR_line_MHz": 8.32}, "S5": {"Vzz_1e21_V_per_m2": -8.94, "asymmetry": 0.88, "isotope": "33S", "quadrupole_coupling_size_MHz": 15.0, "highest_NQR_line_MHz": 8.41}, "S6": {"Vzz_1e21_V_per_m2": 9.94, "asymmetry": 0.35, "isotope": "33S", "quadrupole_coupling_size_MHz": 16.7, "highest_NQR_line_MHz": 8.51}}}, "ground_state": {"method": "r²SCAN", "program": "dft", "energy_above_hull_meV_per_atom": 5, "magnetic_order": "none"}, "notes_on_the_results": {"notes": ["By Löwdin's projections, B1's p orbital along the axis of Vzz holds 0.61 electrons, and the two across it 0.84 each on average; B2's p orbital along the axis of Vzz holds 0.63 electrons, and the two across it 0.84 each on average; B3's p orbital along the axis of Vzz holds 0.62 electrons, and the two across it 0.83 each on average. These counts move charge from anions to cations, so they compare only between sites with like neighbours, and to about 0.03 electron. In our tests such counts followed large changes of a gradient, but not always those of about 10%.", "Where the asymmetry is near 1, Vzz's sign and axis say little."]}, "run_times": {"this_property": ["r²SCAN single point with electric field gradients (22 atoms, 96 k-points): 27 s on 16 vCPUs (Intel Xeon).", "r²SCAN single point (22 atoms, 96 k-points): 43 s on 16 vCPUs (Intel Xeon).", "Together these used 19 vCPU-minutes."]}}